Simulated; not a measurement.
{"capacitor": "A film of polar (Pca2₁) ZrO₂ (111), 6 cation planes thick, at the polar bulk's lattice, between Si-ended CoSi₂(111) electrodes", "model": "It's a periodic stack at 0 K, which starts as one domain with abrupt, coherent interfaces, though the search may move their outermost anions. One slab of the electrode joins the film's top to the next image's bottom, which shorts the capacitor. The cell's area is 45.7 Å², each plane has 4 of the film's cations, and the electrodes are strained onto it. Unless a change is named, the film starts stoichiometric, with each face ending in a whole plane of O, one for each outermost cation. Its polar axis is at about 55° to its normal. Polarisation is counted from the cubic fluorite's, with every O kept between its two planes of cations.", "method": "Plane-wave PAW DFT in VASP 6.6.1 at 520 eV, with 4 irreducible k-points, Gaussian smearing of 0.15 eV and no spin. For each face the learned potential PET-MAD proposed structures, from a basin-hopping search of the registry and the outermost atoms' places, at one orientation of the electrode. Where it found several low ones, they were ranked by three DFT steps each, in a film of 4 cation planes whose middle was held as in the bulk. The whole stack's atoms and its third cell vector were then relaxed in r²SCAN+rVV10, with PET-MAD proposing the steps. Every other method is a single point on that structure. A barrier is the distance from the Fermi level to the film's band edge, extrapolated to its outermost cations along the straight line of the electrostatic potential at its middle's atoms, whose slope is the field. In a polar (001) fluorite that line is fitted with a tail from each face, which falls to 31% a plane, so its field is the one that the middle would have without the faces' distortions. r²SCAN+rVV10's edges are those of a crystal that repeats the film's middle, on a Γ-centred mesh and without spin–orbit coupling. Each other method's edges are those, moved by its difference from r²SCAN+rVV10 in the bulk. r²SCAN+rVV10, PBEsol, LDA and RPBE, whose gaps are too small, are each self-consistent in the whole stack. The values with HSE06's edges keep r²SCAN+rVV10's potential and Fermi level in the stack. The polarisation is the Berry phase of the crystal that repeats the middle, and the displacement field adds the electrons' response to the film's field, by PBEsol's optical permittivity. A layer's offset is null where it lacks a fifth or more of the bulk's anions. A contact is a pair within 1.2 times the sum of its covalent radii, and isn't a bond where anions lie between two metals.", "known_errors": "These ideal interfaces miss our marks against measured ones, which are rough, oxidised and full of defects. Our 52 barriers with HSE06's edges are a mean of 0.6 eV (28%) off, counting three that we couldn't calculate as wholly wrong, and their changes between electrodes 0.47 eV (94%), with 71% of signs right. In GaN the Fermi level always came out too near the valence band, by up to 1.2 eV. In our own tests, HSE06 in the whole stack differed from its edges alone by a mean of 0.15 eV, and by up to 0.7 (25%). An electrode twice as thick moved two stacks' barriers by up to 0.07 eV (3%), and Quantum ESPRESSO matched VASP's PBEsol barriers to a mean of 0.01 eV (under 1%). The barriers' changes on switching also miss our mark. Eight are a mean of 0.7 eV (130%) from measured ones, which is worse than guessing no change. SrRuO₃'s screening length on BaTiO₃ is 2.1 and 3.4 times two measured ones. An electrode twice as thick moved two stacks' changes by 0.05 eV (14 and 10%). Faces of nearly the same energy can have very different barriers, and the search can miss a lower one. Between HfO₂, Hf₀.₅Zr₀.₅O₂ and ZrO₂ on one electrode, beyond the usual shift between those films, 30% of the barriers differed by over 0.25 eV (14% of their mean), and the worst by 2.5 eV, which can reverse the change on switching. So such a difference may come from the face that was found, and not from the film or electrode.", "numerical_checks": "The relaxation took 5 DFT points, and left a largest force of 0.024 eV/Å. A single point with spin ended with no moment over 0.05 µB. A finer k-mesh moves PBEsol's barriers by up to 0.015 eV (0.4% of its gap), and the voltage across the film from 0.101 to 0.101 V (by 0%).", "the_film's_bulk": {"lattice": "stress-free", "atoms_in_its_cell": 12, "that_cell's_r²SCAN+rVV10_edges_A": [5.269, 5.059, 5.081], "angles_deg": [90.0, 90.0, 90.0], "gaps_eV": {"r²SCAN+rVV10": 4.39, "PBEsol": 3.83, "LDA": 3.79, "RPBE": 3.93, "TASK": 5.1, "HSE06": 5.53}, "the_polar_phase's_r²SCAN+rVV10_polarisation_across_the_film_uC_per_cm2": 31.7, "its_PBEsol_optical_permittivity": 5.53}, "the_electrodes": {"crystal": "fluorite-type CoSi₂", "face": "Si-ended CoSi₂(111)", "r²SCAN+rVV10_bulk_a_b_c_A": [5.307, 5.307, 5.307], "principal_strains_to_fit_the_film_percent": [-1.9, -4.5], "atomic_planes": 9, "atoms_in_its_first_plane": {"Si": 4}}, "on_switching": {"about": "The downward state is the upward one inverted. Each polarity has its own lowest interfaces, so these include any change in their bonding or registry, which a real electrode may not follow. The effective screening length is ε₀ times the barrier's change over the displacement field's, and is negative where that bonding outweighs the imperfect screening.", "either_electrode": {"electron_barrier_with_the_polarisation_pointing_away_less_towards_it_eV": {"r²SCAN+rVV10": -0.07, "PBEsol": -0.1, "LDA": -0.11, "RPBE": -0.09, "the_methods_agree_in_sign": "yes", "PBEsol_on_a_finer_k-mesh": -0.1}, "r²SCAN+rVV10_effective_screening_length_A": -0.01}}, "polarised_upwards": {"outcome": "It stays polar, with 106% of the bulk's polarisation across its middle.", "between_the_outermost_cation_planes_A": 14.83, "barriers_at_the_bottom_and_top_eV": {"HSE06's edges on r²SCAN+rVV10's line-up": {"for_electrons": [1.77, 1.85], "for_holes": [3.78, 3.71]}, "r²SCAN+rVV10": {"for_electrons": [1.36, 1.44], "for_holes": [3.06, 2.98]}, "PBEsol": {"for_electrons": [1.12, 1.22], "for_holes": [2.73, 2.63]}, "LDA": {"for_electrons": [1.06, 1.17], "for_holes": [2.75, 2.64]}, "RPBE": {"for_electrons": [1.18, 1.28], "for_holes": [2.77, 2.68]}, "PBEsol_on_a_finer_k-mesh": {"for_electrons": [1.11, 1.21], "for_holes": [2.75, 2.64]}}, "upward_field_in_the_film_MV_per_cm": {"r²SCAN+rVV10": 0.5, "PBEsol": 0.7, "LDA": 0.7, "RPBE": 0.6}, "r²SCAN+rVV10_in_the_middle": {"upward_polarisation_of_its_structure_at_no_field_uC_per_cm2": 33.5, "upward_displacement_field_uC_per_cm2": 33.8, "strain_across_the_film_percent": 0.0}, "r²SCAN+rVV10_cation_planes_from_the_bottom": {"height_A": [0.0, 2.97, 5.94, 8.9, 11.86, 14.83], "cations'_offset_above_their_layer's_anions_A": [0.14, 0.18, 0.17, 0.17, 0.18, 0.22], "that_offset_in_the_bulk_A": [0.17, 0.17, 0.17, 0.17, 0.17, 0.17], "states_at_the_Fermi_level_per_eV_and_cation": [0.031, 0.0016, 0.0001, 0.00032, 0.0089, 0.14], "nearest_phase_of_each_layer": ["polar upwards, but distorted", "polar upwards", "polar upwards", "polar upwards", "polar upwards", "polar upwards, but distorted"], "cations'_mean_Bader_charge_e": [2.6, 2.68, 2.68, 2.68, 2.68, 2.54]}, "r²SCAN+rVV10_interfaces": {"bottom": {"outermost_cations_to_the_electrode's_first_plane_A": 2.61, "that_plane's_buckling_A": 0.39, "outermost_non-metals'_heights_beyond_those_cations_A": {"O": [0.42, 0.44, 0.97, 1.19]}, "contacts_from_the_film_to_the_electrode": [{"pair": "O–Si", "per_nm2": 6.6, "shortest_and_mean_A": [1.69, 1.74]}, {"pair": "Zr–Si", "per_nm2": 19.7, "shortest_and_mean_A": [3.09, 3.28]}, {"pair": "Zr–Co", "per_nm2": 6.6, "shortest_and_mean_A": [3.12, 3.31]}], "Bader_charge_of_the_electrode's_nearer_half_e_per_nm2": 2.95, "outermost_non-metals'_mean_Bader_charges_e": {"O": -1.4}, "search": "PET-MAD relaxed 192 structures, and DFT tried 4. In J/m² over the chosen one they had 0.00, 0.20, 0.02, 0.17 in r²SCAN+rVV10, roughly, and 0.00, 0.06, 0.09, 0.10 on PET-MAD."}, "top": {"outermost_cations_to_the_electrode's_first_plane_A": 2.53, "that_plane's_buckling_A": 0.18, "outermost_non-metals'_heights_beyond_those_cations_A": {"O": [-0.16, 0.35, 0.81, 0.92]}, "contacts_from_the_film_to_the_electrode": [{"pair": "O–Si", "per_nm2": 4.4, "shortest_and_mean_A": [1.71, 1.75]}, {"pair": "Zr–Si", "per_nm2": 17.5, "shortest_and_mean_A": [3.04, 3.16]}, {"pair": "Zr–Co", "per_nm2": 6.6, "shortest_and_mean_A": [3.08, 3.24]}], "Bader_charge_of_the_electrode's_nearer_half_e_per_nm2": 0.45, "outermost_non-metals'_mean_Bader_charges_e": {"O": -1.42}, "search": "PET-MAD relaxed 192 structures, and DFT tried 4. In J/m² over the chosen one they had 0.00, 0.00, 0.09, 0.04 in r²SCAN+rVV10, roughly, and 0.00, 0.14, 0.15, 0.17 on PET-MAD."}}, "r²SCAN+rVV10_structure": {"formula": "O48Zr24Si24Co12", "cell_A": [[-3.504, 6.256, 0.0], [-7.305, 0.0, 0.0], [2.454, -1.236, 27.938]], "only_these_atoms_are_printed": "those from 0.7 Å inside the outermost cations' planes to 3.7 Å outside", "atoms_x_y_z_A": "Co -1.98 3.06 -3.68; Co -7.21 6.18 -3.53; Co -3.59 6.13 -3.32; Co -5.71 3.15 -3.24; Si -3.77 2.02 -2.78; Si -9.01 5.07 -2.73; Si -7.58 1.98 -2.55; Si -5.46 5.24 -2.39; O -8.37 4.78 -1.19; O -8.22 1.82 -0.97; O -5.67 5.41 -0.61; O -3.51 4.24 -0.44; O -5.63 1.19 -0.42; Zr -10.79 6.25 -0.21; Zr -5.23 3.16 -0.05; Zr -3.96 0.04 0.04; Zr -9.08 3.31 0.21; O -3.43 1.97 0.55; O -5.11 5.55 14.13; Zr -6.77 4.31 14.64; O -8.65 3.48 14.66; Zr -3.20 4.31 14.78; Zr -1.02 1.26 14.86; Zr -5.00 1.35 15.03; O -6.67 0.05 15.17; O -2.97 1.71 15.64; O -5.03 3.69 15.75; Si -4.95 4.66 17.26; Si -3.02 1.78 17.34; Si -8.49 4.96 17.37; Si -6.81 1.80 17.44; Co -4.90 0.82 18.07; Co -1.27 0.58 18.07; Co -3.01 3.94 18.10; Co -6.79 3.88 18.24"}}, "run_times": ["r²SCAN+rVV10 relaxation of the film's bulk crystal in VASP (12 atoms): 715 s on 32 vCPUs (AMD EPYC).", "r²SCAN+rVV10, PBEsol, LDA, RPBE, TASK band edges of the film's bulk crystal in VASP (12 atoms): 106 s on 32 vCPUs (AMD EPYC).", "HSE06 band edges of the film's bulk crystal in VASP (12 atoms): 2,530 s on 32 vCPUs (AMD EPYC).", "r²SCAN+rVV10 Berry phases and PBEsol optical permittivity of the film's bulk crystal in VASP (12 atoms): 964 s on 32 vCPUs (AMD EPYC).", "r²SCAN+rVV10 relaxation of an electrode's bulk crystal in VASP (12 atoms): 708 s on 16 vCPUs (AMD EPYC).", "search for an interface's structure with the learned potential PET-MAD, 2 runs (72 atoms): 542 to 594 s each on 32 vCPUs (AMD EPYC).", "first relaxation of a capacitor with the learned potential PET-MAD, 8 runs (84 to 108 atoms): 14 to 23 s each on 8 vCPUs (AMD EPYC).", "r²SCAN+rVV10 relaxation of a capacitor in VASP, with steps from PET-MAD, 8 runs (84 to 108 atoms): 995 to 2,400 s each on 32 vCPUs (AMD EPYC, Intel Xeon).", "r²SCAN+rVV10 single point of a capacitor in VASP, with Bader charges by critic2 (108 atoms): 886 s on 32 vCPUs (AMD EPYC).", "PBEsol, LDA, RPBE single points of a capacitor in VASP (108 atoms): 784 s on 32 vCPUs (AMD EPYC).", "PBEsol single point of a capacitor in VASP (108 atoms): 657 s on 32 vCPUs (Intel Xeon).", "r²SCAN+rVV10 single point of a capacitor with spin in VASP (108 atoms): 1,463 s on 32 vCPUs (Intel Xeon).", "single points of a capacitor in VASP, with no result: 983 s on 32 vCPUs (Intel Xeon).", "r²SCAN+rVV10 band edges and Berry phase of a crystal that repeats the film's middle in VASP (12 atoms): 92 s on 32 vCPUs (AMD EPYC)."]}